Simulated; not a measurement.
{"formula": "NaAgPo", "space_group": "P4/nmm", "property": "refractive index and optical absorption", "method": {"name": "r²SCAN+rVV10 by independent particles, moved to HSE06's gap, without excitons, local fields, phonons or spin–orbit coupling", "program": "dft"}, "notes": ["The remaining notes are on the crystal's structure and ground state.", "Rough estimates, from structures that learned potentials relaxed, put some other structures of this formula higher, and DFT didn't calculate them.", "Nearly all the compounds of Po from which the hull is built are copies of like elements' compounds, so a missing competing phase is likelier than usual.", "Without spin–orbit coupling, the gap in r²SCAN+rVV10 of a compound of Pb, Bi or Po can be far wider than the real one, as it is in PbTe and Bi₂Te₃."], "caution": "Some of these results are doubtful; see the notes after them.", "values": {"refractive_index_at_589_nm": null, "onset_of_direct_absorption_at_1_per_μm_eV": null}, "structure": {"origin_choice": 2, "cell": {"a": 4.596, "c": 7.579}, "sites": [["Na", "2c", 0.25, 0.25, 0.3176], ["Ag", "2a", 0.75, 0.25, 0], ["Po", "2c", 0.25, 0.25, 0.7476]], "relaxed_in": "r²SCAN+rVV10", "starting_structure": "a guess, made by putting other elements into another crystal's structure, with its cell estimated from like compounds, by learned potentials and a fit to DFT's volumes"}, "ground_state": {"method": "r²SCAN+rVV10", "program": "dft", "energy_above_hull_meV_per_atom": 0, "magnetic_order": "none"}, "notes_on_the_results": {"notes": ["The unshifted direct gap is under 0.15 eV. The dipoles grow as one over that gap, and a shift doesn't shrink them, so the absorption near the edge can be far too high. So none of the figures in these notes is given as a value.", "Optical spectrum by independent particles, in the DFT code with r²SCAN+rVV10, without excitons, local fields, phonons or spin–orbit coupling. Every transition is moved up by 0.20 eV, which makes the least direct gap 0.27 eV, as in HSE06. That is also its band gap.", "The transition across r²SCAN+rVV10's least direct gap, at Γ, is allowed: its Kane energy 2|p|²/m is 5.05 eV, as a mean over polarisations (7.6 across c and 0.00 along c). That is summed over the 2 transitions within about 0.03 eV of the lowest.", "Averaged over polarisations, absorption reaches 1 per μm (10⁴ cm⁻¹) at 0.29 eV, which is 0.03 eV above the band gap of 0.27 eV, and 10 per μm at 1.86 eV. At 589 nm (2.10 eV) it is 18 per μm.", "Some polarisation reaches 1 per μm at 0.28 eV, and at 0.92 eV all of them do, a spread of 0.64 eV. By axis, it is first reached at 0.28 eV across c and 0.92 eV along c.", "Up to 7 eV, the mean ε₂, smoothed by 0.1 eV, has peaks of 2.6 at 0.5 eV, 7.7 at 2.7 eV, 13 at 4.2 eV and 12 at 5.2 eV.", "With the ions held, the mean permittivity is 11.56 in the static limit, for a long-wave index of 3.40 and a birefringence of 0.383. At 589 nm the mean refractive index is 3.30 (3.15 across c and 3.60 along c), with a birefringence of 0.452. That photon's energy lies above the direct gap, so the index there is the real part of a complex one, and can change fast with the wavelength. The mean index doesn't rise from 656 nm to 486, where it is 3.54 and 3.45, so it has no Abbe number.", "Sunlight (AM1.5G) offers 69.0 mA/cm² above the band gap of 0.27 eV, of which a film 500 nm thick on a mirror, with no reflection at its front, absorbs 66.8. With only the radiative loss of a perfect absorber with that gap, the film's efficiency would be 3.6%.", "The shift exceeds the gap that it corrects, so the strength of the absorption near the edge is uncertain. With Po, spin–orbit coupling could lower the edge by anything from almost nothing to about 1.2 eV, and no value from this spectrum is corrected for that. If p, d or f levels of Po form a band edge, spin–orbit coupling mixes them, which can shrink the spread between polarisations."], "on_the_method": {"known_error": "Our tests don't cover a spectrum that fails its checks."}}, "run_times": {"this_property": ["HSE06 single point with band energies, 3 runs (6 atoms, 108 k-points): from 15 s (bands at 3 k-points) to 33 s (bands at 2 k-points) on 16 vCPUs, summing to 71 s.", "r²SCAN+rVV10 single point with independent-particle optics, 2 runs (6 atoms, 384 k-points): 15 s (1 k-point for the optics, 9 empty bands) and 7.7 min (30 empty bands, k·p interpolation between the k-points) on 4 vCPUs (AMD EPYC).", "Together these used 51 vCPU-minutes."]}}